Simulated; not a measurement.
{"step": "Co(tmeda)Cl* → CoCl* + tmeda*", "abbreviations": {"tmeda": "tetramethylethylenediamine, C6H16N2"}, "face": "CoSi₂(110)", "about": "Part of a network of reactions for the thermal atomic layer deposition of CoSi2 on itself. The slab was cut from the crystal at rev-vdW-DF2's lattice (a = 5.349 Å), and is 7.6 Å thick, with its lowest 60% of atoms held and Co and Si outermost. In rev-vdW-DF2 its surface energy is 16% above that of the lowest face that was tried, (111), at chemical potentials midway between those of the film's equilibria with its two neighbouring solids. In rev-vdW-DF2's tests of this slab with Cl, CO and an adatom, a finer k-mesh than the energies' moved an energy of adsorption by up to 0.03 eV (1.8%), a wider cell (where the site was the same) by 0.02 eV (1.3%), and more held layers by 0.03 eV (1.8%), where the percentages are of those energies' mean size.", "method": "Plane-wave PAW DFT in our DFT code. rev-vdW-DF2 made the structures and vibrations, from starts that learned potentials proposed, and r²SCAN+rVV10, optB88-vdW and RPBE are single points on those structures. optB88-vdW is close kin to rev-vdW-DF2, so their agreement shows little, and RPBE has no dispersion, so it binds large fragments too weakly. A star marks what is adsorbed. Each fragment is alone in its cell on a clean face, where a film that grows is crowded and rough. Energies are electronic, with no zero-point energy unless they say so. The slab is Co40Si80, with its lowest 72 atoms held, in a cell of 1.62 nm² by 27.5 Å, with a dipole correction. Its k-mesh is 2×2 shifted for structures and 2×2 shifted for energies, which are extrapolated from a Gaussian smearing of 0.2 eV. Each energy had a search for lower electronic states. rev-vdW-DF2's also tested for a magnet, and the other methods have spin only where it found one. Wavenumbers are with the slab held still, so by the reduced mass the stretch of a bond to one of its atoms is too low, by up to about half where that atom is much the lighter. Reactants and products are each at their lowest found, and apart, from runs that aren't among those timed here. Atoms count as bonded within 1.22 times the sum of their covalent radii plus 0.1 Å, and hollows of different stacking aren't told apart.", "search": "The learned potential PET-MAD began 32 scans, and refined the lowest, which it also tried at 24 other places. Another learned potential climbed from 32 copies of the lowest tops. DFT tried 2 of the lowest paths, and a lower one may exist. Moves between sites and conformers are taken to be faster than the step. One calculator jumped between all these structures, which is the likely cause of any warning on its trajectory's energy.", "known_errors": ["Against 15 barriers of small molecules on Ru, Rh, Ir and NiAl, derived from measurements (three are those of functionals that match molecular beams, one of them RPBE), the mean absolute error was 0.41 eV (46% of the mean size) in rev-vdW-DF2, 0.50 (55%) in r²SCAN+rVV10, 0.35 (39%) in optB88-vdW and 0.16 (18%) in RPBE. On average rev-vdW-DF2 put the 7 from the gas 0.56 eV (77%) too low, the 5 splittings on the surface 0.29 eV (31%) too low and the 3 recombinations 0.28 eV (22%) too high. In rev-vdW-DF2, 29 differences between them of over 0.2 eV (0.87 on average) were 58% off, and 86% had the right sign. So rev-vdW-DF2 missed our pass mark (0.2 eV and 25%, with differences under 50% off and 85% right in sign). RPBE met it. Trends between faces are barely tested. No measured case had a halogen, a precursor or a large ligand, or was on Mo or a silicide.", "In all 26 whole reactions that were checked against tabulated enthalpies (of metal halides, carbonyls and RuO₄), all four methods put the way from the gaseous precursor to the film too far uphill, by a mean 1.6 to 1.9 eV a molecule (47% to 57% of the mean size). Their spread doesn't show this error, and how it's shared among the steps is unknown.", "A random 162 steps were searched again on PET-MAD alone, about three times as hard and from another seed. In rev-vdW-DF2 its top was over 0.1 eV lower (about 14% of a typical barrier) in 24, and that much higher in 11. Only 10 of the lower ones were converged saddles that lead to the products, and those were at most 0.5 eV lower.", "As a test of the program alone, VASP made r²SCAN+rVV10 single points on the same structures for 1099 steps of smaller fragments without spin. Its barriers differed from our DFT code's by a mean 0.004 eV (0.6% of their mean size), and by at most 0.03."], "outcome": "The top is a saddle that was converged on DFT's forces, with a negative curvature along its mode. DFT relaxations from its two sides gave the structures before and after it. Those could stop at 0.05 eV/Å, so either may be a shelf and no true minimum. It's the highest point of a path of several stages, not all of which DFT followed. An earlier saddle, 0.16 eV lower in rev-vdW-DF2, changes how the reactants are bound, and this top is from a further search that began beyond it.", "top_above_the_reactants_eV": {"rev-vdW-DF2": 0.85, "r²SCAN+rVV10": 0.74, "optB88-vdW": 0.87, "RPBE": 0.87, "range": "0.13 eV, 16% of their mean size (0.13 eV without RPBE)"}, "reaction_energy_eV": {"rev-vdW-DF2": -0.68, "r²SCAN+rVV10": -0.67, "optB88-vdW": -0.5, "RPBE": -0.58, "range": "0.18 eV, 30% of their mean size (0.18 eV without RPBE)", "signs": "agree"}, "rates": {"about": "By transition-state theory, at kT/h over the highest in free energy of the top and the two sides, with no tunnelling, diffusion or count of equivalent paths. Where two fragments meet, a constant is per site, and is to be multiplied by both coverages. The adsorbate's atoms vibrate harmonically on a rigid slab, with imaginary modes and those under 50 cm⁻¹ raised to that, which understates the entropy of what is loosely bound.", "°C": [200, 300, 400], "forward": {"rev-vdW-DF2_zero_point_change_to_the_top_eV": -0.03, "rev-vdW-DF2_prefactor_over_the_top_at_300_°C_per_s": "4.3e+12", "log10_rate_constant_per_s": {"rev-vdW-DF2": [3.9, 5.4, 6.5], "r²SCAN+rVV10": [5.0, 6.4, 7.3], "optB88-vdW": [3.7, 5.3, 6.4], "RPBE": [3.7, 5.3, 6.4], "range": [1.3, 1.1, 0.9], "range_without_RPBE": [1.3, 1.1, 0.9]}}, "backward": {"rev-vdW-DF2_zero_point_change_to_the_top_eV": -0.01, "rev-vdW-DF2_prefactor_over_the_top_at_300_°C_per_s": "2.5e+12", "log10_rate_constant_per_s": {"rev-vdW-DF2": [-3.7, -0.9, 1.1], "r²SCAN+rVV10": [-2.5, 0.1, 2.0], "optB88-vdW": [-2.1, 0.5, 2.3], "RPBE": [-2.9, -0.2, 1.6], "range": [1.6, 1.4, 1.2], "range_without_RPBE": [1.6, 1.4, 1.2]}}}, "in_rev-vdW-DF2": {"apart": {"Co(tmeda)Cl*": "Co to 2 Co and 2 Si; Cl to 1 Co", "CoCl*": "Co to 4 Co and 6 Si; Cl to 1 Co and 1 Si", "tmeda*": "N to 1 Co (×2)"}, "along_the_path": {"before": {"eV_against_the_top_on_the_structures_mesh": -0.21, "parting_Co1–N17_Å": 2.1, "bonded": "Co to 1 Co and 2 Si; N to 1 Co; Cl to 1 Co"}, "top": {"eV_against_the_top_on_the_structures_mesh": 0.0, "parting_Co1–N17_Å": 2.73, "bonded": "Co to 1 Co and 2 Si; N to 1 Co; Cl to 1 Co"}, "after": {"eV_against_the_top_on_the_structures_mesh": -1.16, "parting_Co1–N17_Å": 5.27, "bonded": "Co to 4 Co and 6 Si; Cl to 1 Co"}}, "at_the_top": {"bonds_to_the_slab_Å": {"Co1–Si(s)": [2.19, 2.29], "Co1–Co(s)": [2.66], "N6–Co(s)": [2.31], "Cl26–Co(s)": [2.33]}, "own_bonds_Å": {"C2–N6": 1.49, "N6–C7": 1.48, "N6–C11": 1.5, "C11–C14": 1.52, "C14–N17": 1.46, "N17–C18": 1.47, "N17–C22": 1.47, "Co1–Cl26": 2.31}, "bader_charge_e": -0.3, "bader_charges_e": {"Co1": 0.12, "C2": 0.28, "N6": -0.91, "C7": 0.29, "C11": 0.29, "C14": 0.32, "N17": -0.94, "C18": 0.3, "C22": 0.31, "Cl26": -0.54}, "work_function_eV": {"clean": 5.1, "with_it": 4.16}, "d_band_centre_of_the_bonded_atoms_when_clean_eV": -1.15, "moment_of_the_cell_μB": 1.03, "largest_move_of_a_slab_atom_Å": 0.28, "wavenumbers_cm-1": "74i 64 69 74 83 103 122 137 156 180 191 201 214 238 243 254 264 308 341 354 361 407 429 451 466 472 601 753 789 888 917 968 997 1007 1028 1075 1083 1102 1119 1136 1159 1176 1200 1241 1276 1312 1367 1374 1382 1386 1406 1413 1419 1422 1427 1430 1436 1440 1448 1449 1454 1466 2810 2857 2867 2870 2881 2888 2894 2961 2984 2987 2992 3020 3031 3031 3047 3077", "structure_Å": "Co1 0.00 0.00 0.89; C2 -4.45 1.55 2.82; H3 -4.62 1.64 3.91; H4 -4.72 2.50 2.33; H5 -5.09 0.75 2.43; N6 -3.02 1.24 2.55; C7 -2.78 -0.11 3.13; H8 -2.99 -0.09 4.22; H9 -3.45 -0.83 2.65; H10 -1.75 -0.43 2.95; C11 -2.28 2.28 3.34; H12 -2.48 2.06 4.41; H13 -2.77 3.24 3.12; C14 -0.80 2.57 3.15; H15 -0.55 3.31 3.94; H16 -0.65 3.10 2.19; N17 0.17 1.47 3.18; C18 1.52 2.03 3.00; H19 2.25 1.22 2.95; H20 1.77 2.70 3.85; H21 1.56 2.61 2.07; C22 0.15 0.77 4.48; H23 -0.82 0.32 4.68; H24 0.91 -0.02 4.47; H25 0.39 1.49 5.29; Cl26 0.99 -1.54 2.30; Co(s) 1.61 -1.96 0.09; Si(s) -0.54 2.01 -0.07; Si(s) 1.93 0.38 -0.08; Co(s) -2.64 1.09 0.28"}}, "notes": ["Whatever has over nine atoms other than H is in a wider cell than the rest. Each energy is taken against its own cell's clean slab."], "run_times": ["a search for a fragment's poses with the learned potential PET-MAD (146 atoms): 2,359 s on 16 vCPUs (Intel Xeon).", "a search for a step's saddles with the learned potential PET-MAD, 2 runs (146 atoms): 4,941 to 7,303 s each on 16 vCPUs (AMD EPYC).", "rev-vdW-DF2 search for a saddle and its ends in our DFT code, with the learned potential PET-MAD choosing the steps, 4 runs (146 atoms): 1,122 to 7,170 s each on 16 vCPUs (AMD EPYC, Intel Xeon).", "rev-vdW-DF2 relaxation of a slab in our DFT code (120 atoms): 55 s on 16 vCPUs (AMD EPYC).", "rev-vdW-DF2 single point on a slab in our DFT code, with a search for lower electronic states, 3 runs (120 to 146 atoms): 70 to 838 s each on 16 vCPUs (AMD EPYC, Intel Xeon).", "r²SCAN+rVV10 single point on a slab in our DFT code, with a search for lower electronic states, 2 runs (120 to 146 atoms): 239 to 1,028 s each on 16 vCPUs (AMD EPYC, Intel Xeon).", "optB88-vdW single point on a slab in our DFT code, with a search for lower electronic states, 2 runs (120 to 146 atoms): 33 to 303 s each on 16 vCPUs (AMD EPYC).", "RPBE single point on a slab in our DFT code, with a search for lower electronic states, 2 runs (120 to 146 atoms): 49 to 408 s each on 16 vCPUs (AMD EPYC).", "searches for saddles and their ends with a learned potential, and not DFT (146 atoms): 44 s on one shared H100.", "rev-vdW-DF2 force constants of an adsorbate by finite differences in our DFT code, 5 runs (146 atoms): 1,081 to 1,528 s each on 16 vCPUs (AMD EPYC, Intel Xeon)."]}